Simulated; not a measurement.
{"material": "amorphous W₇₄N₂₁Al₅", "nominal_atomic_percent": {"Al": 5.0, "N": 21.0, "W": 74.0}, "how_its_cells_were_made": "The learned potential PET-MAD-S 1.6 cooled 6 melts of about 100 atoms (starting temperature 4400 to 4500 K) at 96 to 290 K/ps, with its pressure corrected to DFT's, to 45% of their starting temperature, and then to 300 K in a few ps. VASP, in r²SCAN at one k-point, without spin, then relaxed each glass's atoms and volume at 0 K. Springs keep nitrogen atoms from pairing while a cell is hot, so a real melt might lose that nitrogen as gas. So fast a quench leaves more disorder than a real glass has, and the composition may really crystallise or unmix.", "cell": "Number 6 of 6. One cell's values scatter about the glass's.", "atoms_in_the_cell": {"Al": 5, "N": 21, "W": 74}, "structure": {"method": "A learned potential's quench, relaxed in r²SCAN by VASP.", "cubic_cell_side_angstrom": 11.288, "positions_angstrom": {"Al": [[7.33, 5.83, 10.37], [1.54, 10.44, 2.59], [5.93, 10.24, 1.34], [3.17, 8.62, 7.19], [7.24, 3.29, 3.2]], "N": [[8.32, 10.51, 7.09], [11.29, 5.73, 2.88], [0.73, 11.05, 4.19], [8.93, 8.37, 9.52], [0.6, 9.44, 6.46], [1.99, 2.1, 10.09], [3.74, 4.17, 8.0], [8.98, 3.07, 6.04], [7.96, 0.07, 9.65], [7.62, 7.48, 0.27], [10.28, 1.15, 0.63], [8.3, 6.81, 6.88], [3.16, 0.54, 2.76], [11.23, 9.47, 2.21], [6.47, 0.56, 4.63], [2.32, 8.78, 3.4], [4.4, 4.27, 2.67], [6.23, 9.17, 9.05], [9.44, 0.8, 3.71], [6.2, 3.54, 4.93], [7.96, 10.81, 1.04]], "W": [[1.91, 1.93, 1.75], [7.12, 3.19, 6.76], [3.16, 0.4, 9.45], [9.4, 4.95, 3.5], [4.48, 2.26, 2.46], [4.07, 2.44, 10.95], [9.74, 0.11, 8.45], [0.65, 7.56, 7.34], [4.71, 4.62, 6.12], [5.41, 7.4, 6.09], [0.35, 5.82, 4.95], [6.83, 10.01, 5.57], [2.35, 8.83, 9.67], [6.89, 3.28, 9.73], [0.72, 6.64, 9.77], [0.22, 4.85, 7.55], [6.83, 5.58, 7.76], [7.47, 8.49, 7.62], [0.87, 0.25, 10.88], [3.09, 6.74, 11.19], [2.23, 1.36, 4.43], [9.63, 6.87, 8.43], [8.51, 7.69, 4.89], [10.1, 10.19, 3.85], [5.13, 7.33, 8.9], [2.78, 4.35, 1.25], [2.94, 6.06, 8.12], [4.77, 9.47, 10.45], [5.65, 7.37, 0.65], [6.84, 5.52, 4.65], [0.19, 0.59, 5.98], [0.17, 2.91, 0.13], [8.15, 8.85, 1.93], [9.58, 7.11, 11.28], [0.35, 5.52, 0.79], [2.81, 3.97, 4.08], [4.87, 11.06, 3.55], [5.03, 1.88, 5.33], [0.88, 8.45, 0.63], [3.64, 8.71, 1.86], [10.02, 4.51, 9.82], [7.69, 9.56, 10.63], [0.43, 3.68, 2.92], [8.55, 4.08, 0.76], [8.86, 1.72, 10.53], [10.37, 7.56, 2.63], [9.88, 9.5, 6.39], [2.31, 3.31, 6.68], [9.14, 5.14, 6.19], [3.89, 9.05, 4.73], [1.92, 6.69, 2.74], [7.7, 0.04, 3.14], [5.08, 10.35, 7.65], [6.7, 1.75, 1.16], [7.12, 0.76, 7.79], [9.53, 2.63, 7.98], [1.05, 10.49, 8.08], [10.08, 10.4, 0.84], [9.64, 2.18, 2.32], [10.7, 9.27, 9.87], [1.96, 4.21, 9.91], [4.74, 2.39, 8.12], [5.99, 0.68, 10.15], [10.96, 3.06, 5.5], [4.54, 6.18, 3.29], [4.73, 4.9, 10.0], [6.19, 8.39, 3.47], [0.76, 1.98, 8.41], [3.0, 0.71, 6.86], [5.74, 4.46, 1.07], [7.61, 6.17, 2.13], [2.8, 6.45, 5.51], [3.44, 11.15, 0.77], [0.95, 8.49, 4.79]]}}, "density": {"method": "The volume that VASP's r²SCAN gave after the learned potential's quench.", "known_error": "Against 31 measured amorphous metals it was 3% high on average, and its root-mean-square error in a change was 9%.", "g_per_cm3": 16.2}, "resistivity": {"method": "Calculated by the Kubo–Greenwood formula, in r²SCAN without spin, by our plane-wave PAW DFT code, at 500 eV on a shifted 3×3×3 mesh. The formula's delta function is broadened to a half-width of 0.1 eV at 1/e of its height. The conductivity is averaged over the axes. The structure is VASP's relaxed one, with no thermal motion, so the temperature enters only by the Fermi function. Spin–orbit coupling, localisation beyond the cell, and a real sample's impurities, voids and surfaces are left out.", "known_error": "It narrowly missed our bar on 93 measured amorphous metals with under 40% of Mn, Fe and Co. It was about 10% low on average, and the root-mean-square error of the logarithm was 26% (32% among films), against 53% for one constant. By a split made afterwards, the 71 that are based on transition metals give 21% against 28%, with 83% of clearly different pairs in the right order, where our bar is 85%. All ten that measure over 300 µΩ cm came out at 0.4 to 0.7 of that. Only one of the 93 held nitrogen, and none was a boride or phosphide of an early transition metal.", "cautions": ["Some of these results are doubtful; see the notes after them."], "at_300_k_microohm_cm": 200.0, "at_other_broadenings_microohm_cm": {"0.05 eV": 226.0, "0.2 eV": 185.0, "0.4 eV": 171.0}, "notes_on_the_results": {"cautions": ["In this cell, the program found no broadening at which the conductivity is level at 300 K.", "Among the checked alloys that were calculated at 100 to 200 µΩ cm, one constant did as well as this method (22%), so a small difference from another such alloy may not be real."]}}, "density_of_states": {"method": "Our sums over the same levels, in r²SCAN without spin, by our plane-wave PAW DFT code, each broadened by exp(−x²/s²) with s = 0.15 eV, and counting both spins.", "known_error": "It wasn't checked against measurements. A measured Sommerfeld coefficient is larger than the bare one, by the electrons' coupling to vibrations and spins.", "at_the_fermi_level_per_ev_and_atom": 0.49}, "run_times": ["r²SCAN ground state and Kubo–Greenwood sums in our DFT code (100 atoms): 199 s on 16 vCPUs (AMD EPYC)."]}